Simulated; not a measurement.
{"formula": "Ti5SiB2", "space_group": "I4/mcm", "property": "electric field gradients and quadrupole couplings", "method": {"name": "r²SCAN", "program": "dft", "known_error": "In our tests on 74 crystals, none a known magnet or with a U, 83 quadrupole couplings lay typically 10% from the measured ones, but small ones can be far off, and in four salts with nearly degenerate d orbitals Fe's Mössbauer splittings were mostly 1.6 to 3 times too large."}, "notes": ["The gradients are for atoms at rest. Vzz is the tensor's principal value of largest size. A coupling is the size of eQVzz/h, for the isotope's tabulated quadrupole moment Q (Stone, IAEA, INDC(NDS)-0833, 2021). A site's number counts its element's sites in the structure's order.", "The gradients are those of the magnetic state, whose order, uneven filling of the orbitals or slight distortion can give a site a gradient or an asymmetry that the structure's symmetry forbids. Where it makes a site's atoms differ, the largest is given. An NQR line leaves out the hyperfine field of that order, which would split it.", "The remaining notes are on the crystal's structure and ground state.", "r²SCAN can give a metal moments that are too large, or that the real one lacks, and can choose the wrong order."], "caution": "Some of these results are doubtful; see the notes after them.", "structure": {"cell": {"a": 6.122, "c": 11.467}, "sites": [["Ti", "4c", 0, 0, 0], ["Ti", "16l", 0.1723, 0.6723, 0.1358], ["Si", "4a", 0, 0, 0.25], ["B", "8h", 0.3917, 0.8917, 0]], "relaxed_in": "r²SCAN", "starting_structure": "a calculated one from the Open Quantum Materials Database"}, "values": {"sites": {"Ti1": {"Vzz_1e21_V_per_m2": 4.56, "asymmetry": 0.0, "isotope": "49Ti", "quadrupole_coupling_size_MHz": 27.2, "highest_NQR_line_MHz": 5.83}, "Ti2": {"Vzz_1e21_V_per_m2": -2.51, "asymmetry": 0.42, "isotope": "49Ti", "quadrupole_coupling_size_MHz": 15.0, "highest_NQR_line_MHz": 3.16}, "Si": {"Vzz_1e21_V_per_m2": 1.29, "asymmetry": 0.0}, "B": {"Vzz_1e21_V_per_m2": 0.34, "asymmetry": 0.44, "Vzz_axis": "at right angles to c (towards a neighbouring B)", "isotope": "11B", "quadrupole_coupling_size_MHz": 0.33, "highest_NQR_line_MHz": 0.171}}}, "ground_state": {"method": "r²SCAN", "program": "dft", "energy_above_hull_meV_per_atom": 45, "magnetic_order": "ferromagnetic"}, "notes_on_the_results": {"notes": ["By Löwdin's projections, B's p orbital along the axis of Vzz holds 0.88 electrons, and the two across it 1.00 each on average. These counts move charge from anions to cations, so they compare only between sites with like neighbours, and to about 0.03 electron. In our tests an imbalance of under 0.2 electron followed the gradient poorly.", "At Ti1, Ti2 and Si, a coarser mesh of k-points may change the gradient by up to a quarter, or by 0.04 × 10²¹ V/m² where it is small."]}, "run_times": {"this_property": ["r²SCAN single point with electric field gradients, 2 runs (16 atoms, spin-polarised): 23 s (432 k-points) and 34 s (864 k-points) on 16 vCPUs (AMD EPYC).", "r²SCAN single point (16 atoms, 432 k-points, spin-polarised): 27 s on 16 vCPUs (AMD EPYC).", "Together these used 22 vCPU-minutes."]}}